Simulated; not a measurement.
{"property": "adsorption energy", "adsorbate": "MoCl5", "adsorbate_name": "molybdenum pentachloride", "adsorbate_formula": "Cl5Mo", "surface": "bare Pt(111)", "series": ["Adsorption of compounds of Mo on bare Pt(111), changing the ligands", "Adsorption of the compounds MCl5 on bare Pt(111), changing the central atom M", "Adsorption of MoCl5 on the close-packed faces of bare metals, changing the metal"], "definition": "The energy of the slab with one adsorbate, less those of the relaxed clean slab and the free adsorbate, so that a negative one means binding. It has no zero-point, thermal or spin–orbit term.", "method": "Plane-wave PAW DFT, with a dipole correction and Gaussian smearing of 0.2 eV, extrapolated to none. r²SCAN+rVV10 relaxed the slabs at a cutoff of 570 eV with a Γ-centred 3×3 mesh. rev-vdW-DF2 and vdW-DF2 each relaxed the lowest structure and its references again, with no search of its own (so a looser form may be lower in it) and with the slab scaled to its own lattice, at 510 eV (570 for vdW-DF2). The free adsorbate is in a box, at Γ with 0.01 eV of smearing. The DFT code's cutoffs are the middle of a smooth edge, and its single points have its search for lower electronic states. Its runs with the adsorbate are spin-polarised, with a free moment.", "slab": "The slab was cut from the bulk crystal, with 4 atomic layers. The lowest 2 are held at the bulk's places. Its cell has 64 Pt, and one adsorbate on one side, which is 0.94 per nm².", "search": "The learned potential PET-MAD with D3 and another learned potential proposed poses from 208 starts and 48 further moves. DFT took a few steps in 10 trials, and went on to relax 4. The search was for the whole molecule, and didn't look for its reactions, whose products may lie much lower. Starts were put in contact, so a barrier may lie between the gas and a structure here.", "known_errors": "Against 16 measured energies of NH₃ and small organic molecules on Cu, Ag, Au and Pt, r²SCAN+rVV10 failed our check. It missed them by 0.22 eV on average (31% of their mean), always binding too strongly, and changes between like cases by 0.22 eV (42%). The other methods' errors in the energies were 11% in rev-vdW-DF2, 34% in vdW-DF2 and 55% in RPBE (4 cases). None of those adsorbates had Cl or Mo. Against the RPA on its own structures, on Cu, Ru, Mo and TiN, r²SCAN+rVV10 bound molecules more strongly by 0.42 eV on average (44%, in 38 cases), and atoms and radicals by 0.45 eV (12%, in 17). rev-vdW-DF2 did so by 21% and 13%. In 70 random cases, two searches that were at least as thorough as this one differed by over 0.05 eV in five (by up to 1.2 eV, or about 50%), and in a sixth only one of them found a minimum with the molecule whole. So a lower structure is missed in a few per cent or more. In 25 cases, 1.3 to 2 times the area moved the energy by 0.02 eV on average (1%), and 0.19 at most. On ten metallic faces two more held layers moved CO's and O's energies by 0.06 eV on average (2%), and by 0.13 at most.", "notes": ["The energies here count from the unsheared slab, with the crystal's own stacking."], "doubts": ["Some of these results are doubtful; see the notes after them."], "adsorption_energy_eV": {"r²SCAN+rVV10": -3.28, "rev-vdW-DF2": -2.66, "vdW-DF2": -1.93}, "agreement": "The 3 functionals agree on the sign. They span 1.35 eV, or 41% of r²SCAN+rVV10's value.", "log10_of_the_desorption_rate_per_s": {"about": "Only an estimate, which takes the binding energy for the barrier. Its prefactor of 1e16 per second is assumed, and could be off by two or three powers of ten. Each 0.1 eV of error in the energy is about another, and r²SCAN+rVV10 mostly binds too strongly, so the true rate is probably higher, and may lie outside the range. A reaction may come first.", "150 °C": {"r²SCAN+rVV10": -23, "range_over_the_functionals": [-23, -7]}, "300 °C": {"r²SCAN+rVV10": -13, "range_over_the_functionals": [-13, -1]}}, "in_r²SCAN+rVV10": {"geometry": {"about": "A bond here is a distance within 0.4 Å of the sum of two covalent radii, or 0.3 Å with H.", "binding": "Its Mo is bonded to 2 Pt of the surface; 4 of its Cl are each bonded to 1 Pt of the surface.", "bonds_to_the_surface": {"adsorbate Mo (which had bonds to 5 Cl) to surface Pt": {"ang": [2.5, 3.03], "bond_index_ICOBI": [0.66, 0.19]}, "adsorbate Cl (which had bonds to 1 Mo) to surface Pt": {"ang": [2.38, 2.38, 2.4, 2.41], "bond_index_ICOBI": [0.32, 0.32, 0.35, 0.28]}}, "height_of_its_lowest_Mo_over_the_outermost_Pt_ang": 2.33, "its_most_changed_bonds_free_and_adsorbed_ang": {"Mo–Cl": [[2.307, 2.62], [2.222, 2.438], [2.235, 2.44], [2.306, 2.389]]}, "largest_move_in_the_slab_but_for_H_ang": {"Pt": 0.17}, "shortest_distance_to_its_periodic_images_ang": 6.1}, "parts_of_the_energy_eV": {"straining_the_slab": 0.32, "straining_the_adsorbate": 2.2, "between_its_periodic_images_without_the_slab": -0.01, "joining_the_two_in_those_shapes": -5.79}, "rVV10's_term_within_the_whole_eV": -0.94, "bader_charges_e": {"net_on_the_adsorbate's_atoms": -0.37, "at_its_closest_bonds_before_and_after": {"adsorbate Cl (which had bonds to 1 Mo)": [-0.38, -0.41], "adsorbate Mo (which had bonds to 5 Cl)": [2.08, 1.74], "surface Pt": [-0.05, -0.2]}}, "dipole_of_the_free_adsorbate_debye": 0.6, "work_function_clean_and_covered_eV": [5.82, 6.08], "d_band_centre_of_the_clean_site_from_the_fermi_level_eV": {"Pt": -2.36}, "moments_muB": {"free_adsorbate": 1.0, "clean_slab": 0.0, "slab_with_the_adsorbate": 2.47, "of_which_on_the_adsorbate_by_hirshfeld": -1.76, "largest_on_an_atom_of_the_slab": {"Pt": 0.11}}, "vibrations": {"about": "Harmonic and unscaled. The slab is fixed but for atoms bonded to the adsorbate (unless 6.5 or more times as heavy as their partner), so some modes are partly the slab's. The zero-point change is with all of it fixed. The adsorbed list has only modes with over 12% of their kinetic energy on the adsorbate. Modes against the surface are rough, and those under 100 cm⁻¹ aren't listed.", "free_per_cm": [442, 415, 394, 383, 321, 184, 177, 175, 147, 123], "adsorbed_per_cm": [367, 301, 270, 258, 253, 244, 238, 210, 176, 153, 150, 138, 129, 112, 103, 101, 100], "change_of_zero_point_energy_on_adsorption_eV": 0.01}, "other_relaxed_structures": [{"binding": "Its Mo is bonded to 3 Pt of the surface; 4 of its Cl are each bonded to 1 Pt of the surface.", "closest_bonds": ["adsorbate Mo (which had bonds to 5 Cl) to surface Pt, 2.53 Å", "adsorbate Mo (which had bonds to 5 Cl) to surface Pt, 2.83 Å"], "energy_from_the_same_zero_eV": -3.28}, {"binding": "Its Mo is bonded to 1 Pt of the surface; 4 of its Cl are each bonded to 1 Pt of the surface.", "closest_bonds": ["adsorbate Mo (which had bonds to 5 Cl) to surface Pt, 2.49 Å", "adsorbate Cl (which had bonds to 1 Mo) to surface Pt, 2.41 Å"], "moment_muB": 3.09, "energy_from_the_same_zero_eV": -3.16}], "structure": {"about": "In Å, from the slab's nearest atom, with z along the outward normal.", "cell_ang": [[11.102, 0.0, 0.0], [-5.551, 9.615, 0.0], [0.0, 0.0, 28.0]], "adsorbate": ["Mo 0.67 -2.48 2.27", "Cl 0.53 -4.92 2.32", "Cl -1.71 -2.47 2.47", "Cl 3.29 -2.49 2.30", "Cl 0.55 -0.05 2.32", "Cl 1.04 -2.49 4.55"], "nearest_atoms_of_the_slab": ["Pt 0.00 0.00 0.00", "Pt 0.02 -4.96 -0.01", "Pt 4.12 -2.48 0.06", "Pt -1.42 -2.48 0.08", "Pt 1.41 -2.50 -0.11", "Pt 2.82 -0.03 -0.14", "Pt 2.82 -4.95 -0.13", "Pt 1.41 2.36 -0.10", "Pt 1.41 -7.34 -0.10", "Pt -4.20 -2.49 -0.07", "Pt -2.81 -0.07 -0.08", "Pt -2.81 -4.91 -0.08", "Pt -1.39 -7.30 -0.08", "Pt -1.39 2.34 -0.07"]}}, "as_the_other_functionals_relaxed_it": {"rev-vdW-DF2": {"lattice_longer_by_percent": 0.7, "bond_from_its_Mo_to_Pt_ang": 2.46}, "vdW-DF2": {"lattice_longer_by_percent": 4.9, "binding": "Its Mo is bonded to 1 Pt of the surface; 4 of its Cl are each bonded to 1 Pt of the surface.", "bond_from_its_Mo_to_Pt_ang": 2.52}}, "orbital_levels_from_the_vacuum_eV": {"about": "An empty level within 1.2 eV of the vacuum is left out.", "r²SCAN+rVV10": {"free_adsorbate": {"highest_filled": -6.44, "lowest_empty": -5.95}}}, "notes_on_the_results": {"doubts": ["In vdW-DF2 the adsorbate moved the slab otherwise than in r²SCAN+rVV10, by up to 1.1 Å.", "In vdW-DF2 an atom of the slab far from the adsorbate moved by 0.5 Å, so that value may depend on the size of the cell, and compare two forms of the slab."]}, "runs_below": "They are those on the slab with its adsorbate, and any that ran out of memory. The references' had like inputs, and are left out with their warnings. The first steps were stopped after six on purpose, which the DFT code can call a failure.", "run_times": ["relaxations with a learned potential, and not DFT (70 atoms): 21 s on one shared H100.", "search for poses with the learned potential PET-MAD-S 1.6.0 and D3 (70 atoms): 602 s on 16 vCPUs (AMD EPYC).", "r²SCAN+rVV10 first steps from several poses in the DFT code, 3 runs (70 atoms): 1,640 to 4,000 s each on 16 vCPUs (Intel Xeon).", "run in the DFT code that needed more memory: 2,241 s on 16 vCPUs (AMD EPYC).", "r²SCAN+rVV10 forces at displaced structures, for vibrations, in the DFT code (70 atoms): 15,476 s on 32 vCPUs (Intel Xeon).", "r²SCAN+rVV10 single point, 4 runs (70 atoms): 842 to 3,839 s each on 16 vCPUs (Intel Xeon).", "rev-vdW-DF2 relaxation (70 atoms): 418 s on 16 vCPUs (Intel Xeon).", "rev-vdW-DF2 single point (70 atoms): 290 s on 16 vCPUs (AMD EPYC).", "vdW-DF2 relaxation (70 atoms): 1,378 s on 16 vCPUs (Intel Xeon).", "vdW-DF2 single point (70 atoms): 770 s on 16 vCPUs (Intel Xeon)."]}